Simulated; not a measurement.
{"formula": "CuAu14Al", "space_group": "Amm2", "property": "electric field gradients and quadrupole couplings", "method": {"name": "r²SCAN", "program": "dft", "known_error": "In our tests on 74 crystals, 83 quadrupole couplings of various elements lay typically 10% from the measured ones, and within 25% four times in five, though small ones can be far off."}, "notes": ["Spin–orbit coupling is left out, which can move the gradients at and beside Au. In our tests it moved some heavy elements' by next to nothing, and Bi's in Bi₂Se₃ by over half."], "caution": "Some of these results are doubtful; see the notes after them.", "structure": {"cell": {"a": 9.407, "b": 5.868, "c": 9.891}, "sites": [["Cu", "2a", 0, 0, 0], ["Au", "2b", 0.5, 0, 0.1504], ["Au", "2b", 0.5, 0, 0.6513], ["Au", "4c", 0.2505, 0, 0.3234], ["Au", "4c", 0.2503, 0, 0.8259], ["Au", "4d", 0, 0.2492, 0.2607], ["Au", "4e", 0.5, 0.2492, 0.4051], ["Au", "8f", 0.2292, 0.2481, 0.5713], ["Al", "2a", 0, 0, 0.4987]], "relaxed_in": "r²SCAN", "starting_structure": "a calculated one from the Alexandria database"}, "values": {"sites": null}, "ground_state": {"method": "r²SCAN", "program": "dft", "energy_above_hull_meV_per_atom": 28, "magnetic_order": "none"}, "notes_on_the_results": {"notes": ["The gradients are for atoms at rest. Vzz is the tensor's principal value of largest size, in 10²¹ V/m², and η its asymmetry. C_Q is the size of eQVzz/h, for ¹⁹⁷Au, which has spin 3/2 and Q = +547 mb (Stone, IAEA, INDC(NDS)-0833, 2021). A site's number counts its element's sites in the structure's order. None is given as a value, since a gradient at Au didn't settle.", "At Au1, Vzz = +5.98 along a and η = 0.62, so ¹⁹⁷Au has C_Q = 79.1 MHz and its NQR line at 42.0 MHz. A coarser mesh of k-points changes it by 18%.", "At Au2, Vzz = +5.31 along a and η = 0.42, so ¹⁹⁷Au has C_Q = 70.2 MHz and its NQR line at 36.1 MHz. A coarser mesh of k-points changes it by 18%.", "At Au3, Vzz = +3.45 along its bonds to Al and Au and η = 0.37, so ¹⁹⁷Au has C_Q = 45.6 MHz and its NQR line at 23.3 MHz. A coarser mesh of k-points changes it by 13%.", "The gradient at Au4 didn't settle, since its Vzz of about +1.78 changes by 0.56 on a coarser mesh of k-points.", "At Au5, Vzz = +8.22 at 15° to its shortest bond (to Al) and η = 0.89, so ¹⁹⁷Au has C_Q = 109 MHz and its NQR line at 61.1 MHz. A coarser mesh of k-points changes it by 18%.", "The gradient at Au6 didn't settle, since its Vzz of about −2.12 changes by 0.83 on a coarser mesh of k-points.", "At Au7, Vzz = +7.85 at 19° to its shortest bond (to Al) and η = 0.30, so ¹⁹⁷Au has C_Q = 104 MHz and its NQR line at 52.7 MHz. A coarser mesh of k-points changes it by 7%.", "By Löwdin's projections, Au1's d orbitals hold 9.78 electrons, and dxy + dx²−y² − (dxz + dyz)/2 − dz² is −0.01, with z along the axis of Vzz; Au5's d orbitals hold 9.73 electrons, and dxy + dx²−y² − (dxz + dyz)/2 − dz² is +0.04, with z along the axis of Vzz; Au7's d orbitals hold 9.74 electrons, and dxy + dx²−y² − (dxz + dyz)/2 − dz² is +0.03, with z along the axis of Vzz. These counts move charge from anions to cations, so they compare only between sites with like neighbours, and to about 0.03 electron. A positive imbalance makes Vzz more positive, but uneven p orbitals, which aren't counted, often outweigh it.", "Vzz at other sites: Cu −1.29 (with η = 0.94, so of unsure sign), Al +0.76 (with η = 0.80, so of unsure sign). Vzz at Cu is unsure, since it changes much with the k-points.", "At another element's site that isn't called unsure, a coarser mesh of k-points may change the gradient by up to a quarter, or by 0.04 × 10²¹ V/m² where it is small."]}, "run_times": {"this_property": ["r²SCAN single point with electric field gradients, 2 runs (16 atoms, 800 eV cutoff): 2.0 min (384 k-points) and 3.8 min (847 k-points) on 16 vCPUs (Intel Xeon).", "r²SCAN single point (16 atoms, 768 k-points): 1.9 min on 16 vCPUs (Intel Xeon).", "Together these used 2.1 vCPU-hours."]}}